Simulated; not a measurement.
{"formula": "La3RhIrPtSn3", "space_group": "P-6", "property": "Bader charges", "method": {"name": "r²SCAN, with Bader's analysis of the density", "program": "our DFT code", "known_error": "In our tests on over 100 crystals, our DFT code's and VASP's mean charges of an element differed by 0.01 e in the median, and by about 0.3 e at most, in perchlorates, where our DFT code's match a calculation with all the electrons."}, "notes": ["A Bader charge is not an oxidation state: in a salt it's usually smaller, and in an alloy it also counts how the atoms share the space.", "Our own script averages the atoms' charges, and gives any maximum of the density on a bond between two like atoms of a non-metal or metalloid to those atoms.", "Electrons between the atoms, as in an electride, count as an atom's unless the density has a maximum there.", "The values leave out spin–orbit coupling."], "structure": {"cell": {"a": 7.591, "c": 4.209}, "sites": [["La", "3j", 0.0061, 0.4202, 0], ["Rh", "1a", 0, 0, 0], ["Ir", "1d", "1/3", "2/3", 0.5], ["Pt", "1f", "2/3", "1/3", 0.5], ["Sn", "3k", 0.0031, 0.7577, 0.5]], "relaxed_in": "r²SCAN", "starting_structure": "a calculated one from the Open Quantum Materials Database"}, "values": {"mean_charges_e": {"La": 1.48, "Rh": -1.07, "Ir": -1.63, "Pt": -1.5, "Sn": -0.08}, "mean_basin_volumes_Å3": {"La": 21.2, "Rh": 21.6, "Ir": 27.0, "Pt": 27.5, "Sn": 23.5}}, "ground_state": {"method": "r²SCAN", "program": "our DFT code", "energy_above_hull_meV_per_atom": 0, "magnetic_order": "none"}, "run_times": {"this_property": ["Our DFT code, r²SCAN single point with Bader charges (9 atoms, 588 k-points): 46 s on 4 vCPUs (AMD EPYC)."]}}